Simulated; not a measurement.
{"property": "adsorption energy", "adsorbate": "aniline", "adsorbate_name": "aniline", "adsorbate_formula": "C6H7N", "surface": "bare amorphous Al₂O₃", "series": ["Adsorption of aniline on bare Al₂O₃, changing its form and face", "Adsorption of aniline on amorphous Al₂O₃, changing how the surface is ended"], "definition": "The energy of the slab with one adsorbate, less those of the relaxed clean slab and the free adsorbate, so that a negative one means binding. It has no zero-point, thermal or spin–orbit term.", "method": "Plane-wave PAW DFT, with a dipole correction and Gaussian smearing of 0.01 eV, extrapolated to none. r²SCAN+rVV10 relaxed the slabs at a cutoff of 570 eV with the Γ point. rev-vdW-DF2, RPBE-D3, HSE06-D3 and ωB97M-V are self-consistent single points on those structures, at 510 eV (570 for ωB97M-V). D3 is the dftd3 library's, with zero damping for RPBE and Becke–Johnson damping for HSE06. The free adsorbate is in a box, at Γ, relaxed from a conformer that the learned potential OrbMol chose. The DFT code's cutoffs are the middle of a smooth edge, and its single points have its search for lower electronic states. The slab's runs have no spin, and that with the adsorbate was tested for a magnetic state.", "slab": "The slab was cut from a glass that the learned potential PET-MAD-S 1.6 quenched from the melt, and that r²SCAN+rVV10 relaxed to zero stress. Its lower part is held, and carries three split water molecules. That potential placed the water, and annealed the slab, and r²SCAN+rVV10 then chose among several forms. Its cell has 36 Al, 57 O and 6 H, and one adsorbate on one side, which is 0.90 per nm².", "search": "The learned potential PET-MAD with D3 and another learned potential proposed poses from 240 starts and 64 further moves. DFT took a few steps in 10 trials, and went on to relax 4. The search was for the whole molecule, and didn't look for its reactions, whose products may lie much lower. Starts were put in contact, so a barrier may lie between the gas and a structure here.", "known_errors": "Against 25 measured energies of small molecules on bare MgO, TiO₂ and ZnO, r²SCAN+rVV10 passed our check. It missed them by 0.12 eV on average (20% of their mean), always binding too strongly, and changes between like cases by 0.08 eV (23%). The other methods' errors in the energies were 9% in rev-vdW-DF2, 17% in RPBE-D3, 24% in HSE06-D3 and 19% in ωB97M-V. None of those faces was a glass, so this case counts as unchecked. In 76 adsorptions of molecules on silicon and, less often, its oxide and nitride, mostly weak ones, the mean differences from our values corrected to CCSD(T) were 8% (0.05 eV) for r²SCAN+rVV10, 10% for rev-vdW-DF2, 12% for ωB97M-V, 15% for RPBE-D3 and 17% for HSE06-D3. In 70 random cases, two searches that were at least as thorough as this one differed by over 0.05 eV in five (by up to 1.2 eV, or about 50%), and in a sixth only one of them found a minimum with the molecule whole. So a lower structure is missed in a few per cent or more. In 25 cases, 1.3 to 2 times the area moved the energy by 0.02 eV on average (1%), and 0.19 at most. In 27 cases on nine crystalline faces, a slab half as thick again moved it by 0.01 eV on average (1%) and 0.08 at most, but on rutile TiO₂(110) the thickness moved it by up to 0.3 eV (12%). ", "notes": ["This is one patch of 1.1 nm² of one glass, whose sites differ from each other and from other patches'."], "adsorption_energy_eV": {"r²SCAN+rVV10": -1.8, "rev-vdW-DF2": -1.62, "RPBE-D3": -1.61, "HSE06-D3": -1.87, "ωB97M-V": -1.88}, "agreement": "The 5 functionals agree on the sign. They span 0.27 eV, or 15% of r²SCAN+rVV10's value.", "log10_of_the_desorption_rate_per_s": {"about": "Only an estimate, which takes the binding energy for the barrier. Its prefactor of 1e16 per second is assumed, and could be off by two or three powers of ten. Each 0.1 eV of error in the energy is about another, and r²SCAN+rVV10 mostly binds too strongly, so the true rate is probably higher, and may lie outside the range. A reaction may come first.", "150 °C": {"r²SCAN+rVV10": -5, "range_over_the_functionals": [-6, -3]}, "300 °C": {"r²SCAN+rVV10": 0, "range_over_the_functionals": [-1, 2]}}, "in_r²SCAN+rVV10": {"geometry": {"about": "A bond here is a distance within 0.4 Å of the sum of two covalent radii, or 0.3 Å with H.", "binding": "Its N is bonded to 1 Al of the surface.", "bonds_to_the_surface": {"adsorbate N (which had bonds to 1 C and 2 H) to surface Al (which had bonds to 3 O)": {"ang": [2.03], "bond_index_ICOBI": [0.37]}}, "height_of_its_lowest_N_over_the_outermost_O_ang": 1.57, "its_most_changed_bonds_free_and_adsorbed_ang": {"C–N": [[1.39, 1.446]], "C–C": [[1.399, 1.386], [1.399, 1.391], [1.386, 1.391], [1.39, 1.392]], "N–H": [[1.007, 1.017], [1.007, 1.017]]}, "angles_free_and_adsorbed_deg": {"at its bonded N": [[112.3, 115.4, 115.4], [106.7, 111.4, 111.5]]}, "largest_move_in_the_slab_but_for_H_ang": {"Al": 0.3}, "shortest_distance_to_its_periodic_images_ang": 4.69}, "parts_of_the_energy_eV": {"straining_the_slab": 0.3, "straining_the_adsorbate": 0.07, "between_its_periodic_images_without_the_slab": 0.0, "joining_the_two_in_those_shapes": -2.17}, "rVV10's_term_within_the_whole_eV": -0.38, "bader_charges_e": {"net_on_the_adsorbate's_atoms": 0.03, "at_its_closest_bonds_before_and_after": {"adsorbate N (which had bonds to 1 C and 2 H)": [-1.15, -1.25], "surface Al (which had bonds to 3 O)": [2.54, 2.56]}}, "dipole_of_the_free_adsorbate_debye": 1.7, "shift_of_the_vacuum_level_on_adsorption_eV": -1.25, "other_relaxed_structures": [{"binding": "Its N is bonded to 1 Al of the surface.", "closest_bonds": ["adsorbate N (which had bonds to 1 C and 2 H) to surface Al (which had bonds to 3 O), 2.04 Å"], "energy_from_the_same_zero_eV": -1.74}, {"binding": "Its C is near enough to the surface's Al for a long or partial bond. It donates 1 hydrogen bond. Within the slab 1 Al–O bond formed.", "closest_bonds": ["adsorbate C (which had bonds to 2 C and 1 H) to surface Al (which had bonds to 4 O), 2.38 Å"], "energy_from_the_same_zero_eV": -1.42}], "structure": {"about": "In Å, from the slab's nearest atom, with z along the outward normal.", "cell_ang": [[10.363, 0.0, 0.0], [-0.074, 10.699, 0.0], [0.0, 0.0, 31.0]], "adsorbate": ["N 0.68 -0.52 1.84", "C 2.12 -0.53 2.00", "C 2.81 -1.73 1.87", "C 4.20 -1.72 1.90", "C 4.89 -0.52 2.07", "C 4.18 0.67 2.20", "C 2.80 0.67 2.16", "H 0.24 0.14 2.48", "H 0.28 -1.43 2.03", "H 2.28 -2.65 1.69", "H 4.74 -2.65 1.76", "H 5.97 -0.51 2.07", "H 4.72 1.61 2.31", "H 2.24 1.60 2.22"], "nearest_atoms_of_the_slab": ["Al 0.00 0.00 0.00", "O 2.89 -3.04 -1.00", "O -1.67 -0.11 0.27", "O 1.04 1.28 -0.44", "O 0.64 -1.33 -1.02", "O 6.01 -2.24 -0.93", "O 6.38 0.19 -1.00", "O 3.44 -0.19 -0.99", "Al 7.66 -1.15 -0.71", "Al 2.31 -1.52 -1.47", "Al 2.60 1.47 -1.12", "O -1.74 -2.67 -0.42", "Al 5.05 -0.83 -1.49", "O 3.36 3.01 -0.87"]}}, "orbital_levels_from_the_vacuum_eV": {"about": "A thin slab's edges differ from a thick crystal's, and may be those of either face. An empty level within 1.2 eV of the vacuum is left out.", "r²SCAN+rVV10": {"clean_slab_over_the_whole_zone": {"highest_filled": -7.2, "lowest_empty": -2.87}, "free_adsorbate": {"highest_filled": -5.13}, "with_the_adsorbate_on_the_mesh": {"highest_filled": -5.84, "lowest_empty": -1.65, "shares_of_those_on_the_adsorbate": [0.09, 0.04]}}, "HSE06": {"clean_slab_over_the_whole_zone": {"highest_filled": -8.03, "lowest_empty": -2.64}, "free_adsorbate": {"highest_filled": -5.62}, "with_the_adsorbate_on_the_mesh": {"highest_filled": -6.58, "lowest_empty": -1.42, "shares_of_those_on_the_adsorbate": [0.43, 0.06]}}}, "runs_below": "They are those on the slab with its adsorbate, and any that ran out of memory. The references' had like inputs, and are left out with their warnings. The first steps were stopped after six on purpose, which the DFT code can call a failure.", "run_times": ["relaxations with a learned potential, and not DFT (113 atoms): 50 s on one shared H100.", "search for poses with the learned potential PET-MAD-S 1.6.0 and D3 (113 atoms): 2,143 s on 16 vCPUs (AMD EPYC).", "r²SCAN+rVV10 first steps from several poses in the DFT code, 3 runs (113 atoms): 139 to 614 s each on 8 vCPUs (AMD EPYC, Intel Xeon).", "r²SCAN+rVV10 relaxation, 4 runs (113 atoms): 29 to 211 s each on 8 vCPUs (AMD EPYC, Intel Xeon).", "r²SCAN+rVV10 single point, 3 runs (113 atoms): 120 to 576 s each on 8 vCPUs (AMD EPYC, Intel Xeon).", "rev-vdW-DF2 and RPBE single points (113 atoms): 36 s on 8 vCPUs (Intel Xeon).", "HSE06 single point (113 atoms): 263 s on 8 vCPUs (Intel Xeon).", "ωB97M-V single point (113 atoms): 440 s on 8 vCPUs (AMD EPYC)."]}